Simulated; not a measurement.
{"series": "Ions by the loss of L from Mo(CO)3L (L neutral), in the gas", "what_changes": "the ligand L", "about": "These values are gathered from the members' own records, and the series may have further members that aren't given here. A pair of members is compared in the methods that have both. The methods disagree on it if two put it in opposite orders, each by more than any stated margin, and it's otherwise too close to tell if one is within that margin. Signs are counted likewise. A percentage is null where the mean size is within the margin. Agreement between methods doesn't show that they're right.", "quantities": [{"quantity": "the threshold at 0 K of dissociative ionisation, in eV", "methods_and_checks": ["A threshold is the least energy that an electron has to bring for the parts at rest, with no barrier or resonance calculated, and a negative one means that the step gives out energy. Single points in PySCF, in a triple-zeta basis with diffuse functions (quadruple zeta for CCSD(T)), on ωB97X-D3(BJ) structures, with a shared spin–orbit shift and, unless the value is vertical, zero-point energy. A member may never have been made. Each ion has the lowest form that any start reached. Other isomers weren't searched for, and may lie lower. The check that follows covers only the members that are marked as within it. On 16 measured thresholds of dissociative ionisation (of halomethanes, three hydrides and three carbonyls), ωB97M-V is off by a mean of 0.25 eV (2.1%), which passes the limit of 3% that was set beforehand, as do its trends."], "members": [{"member": "e⁻ + Mo(C6H6)(CO)3 → Mo(CO)3⁺ + C6H6 + 2 e⁻ (L = C6H6, benzene)", "ωB97M-V": 10.36, "PBE0-D3(BJ)": 10.63, "r²SCAN-D4": 10.7, "B2GP-PLYP-D3(BJ)": 11.12}, {"member": "e⁻ + Mo(PhEt)(CO)3 → Mo(CO)3⁺ + PhEt + 2 e⁻ (L = PhEt, ethylbenzene)", "ωB97M-V": 10.51, "PBE0-D3(BJ)": 10.77, "r²SCAN-D4": 10.83, "B2GP-PLYP-D3(BJ)": 11.28}, {"member": "e⁻ + Mo(cod)(CO)3 → Mo(CO)3⁺ + cod + 2 e⁻ (L = cod, 1,5-cyclooctadiene)", "note": "ωB97M-V lies 0.41 eV outside the other functionals' range for this value, so the main value is unsure. In smaller compounds of transition metals where it did so, CCSD(T) usually lay towards the others.", "ωB97M-V": 10.02, "PBE0-D3(BJ)": 10.43, "r²SCAN-D4": 10.6, "B2GP-PLYP-D3(BJ)": 10.82}, {"member": "e⁻ + Mo(C4H6)(CO)3 → Mo(CO)3⁺ + 1,3-C4H6 + 2 e⁻ (L = C4H6, butadiene)", "note": "ωB97M-V lies 0.36 eV outside the other functionals' range for this value, so the main value is unsure. In smaller compounds of transition metals where it did so, CCSD(T) usually lay towards the others.", "ωB97M-V": 10.05, "PBE0-D3(BJ)": 10.4, "r²SCAN-D4": 10.54, "B2GP-PLYP-D3(BJ)": 10.71}, {"member": "e⁻ + Mo(C2H4)(CO)3 → Mo(CO)3⁺ + C2H4 + 2 e⁻ (L = C2H4, ethylene)", "note": "ωB97M-V is 0.38 eV from CCSD(T) for this value, so the main value is unsure.", "ωB97M-V": 8.96, "PBE0-D3(BJ)": 9.41, "r²SCAN-D4": 9.55, "B2GP-PLYP-D3(BJ)": 9.6, "CCSD(T)": 9.34}, {"member": "e⁻ + Mo(CO)3(CNMe) → Mo(CO)3⁺ + CNMe + 2 e⁻ (L = CNMe, methyl isocyanide)", "note": "ωB97M-V lies 0.56 eV outside the other functionals' range for this value, so the main value is unsure. In smaller compounds of transition metals where it did so, CCSD(T) usually lay towards the others.", "ωB97M-V": 9.37, "PBE0-D3(BJ)": 9.94, "r²SCAN-D4": 10.1, "B2GP-PLYP-D3(BJ)": 10.14}, {"member": "e⁻ + Mo(CO)3(PF3) → Mo(CO)3⁺ + PF3 + 2 e⁻ (L = PF3, trifluorophosphine)", "note": "ωB97M-V lies 0.45 eV outside the other functionals' range for this value, so the main value is unsure. In smaller compounds of transition metals where it did so, CCSD(T) usually lay towards the others.", "ωB97M-V": 9.12, "PBE0-D3(BJ)": 9.57, "r²SCAN-D4": 9.68, "B2GP-PLYP-D3(BJ)": 9.81}, {"member": "e⁻ + Mo(CO)3(PH3) → Mo(CO)3⁺ + PH3 + 2 e⁻ (L = PH3, phosphine)", "note": "ωB97M-V is 0.44 eV from CCSD(T) for this value, so the main value is unsure.", "ωB97M-V": 8.93, "PBE0-D3(BJ)": 9.41, "r²SCAN-D4": 9.49, "B2GP-PLYP-D3(BJ)": 9.69, "CCSD(T)": 9.37}, {"member": "e⁻ + Mo(CO)3(PMe3) → Mo(CO)3⁺ + PMe3 + 2 e⁻ (L = PMe3, trimethylphosphine)", "note": "ωB97M-V lies 0.51 eV outside the other functionals' range for this value, so the main value is unsure. In smaller compounds of transition metals where it did so, CCSD(T) usually lay towards the others.", "ωB97M-V": 9.42, "PBE0-D3(BJ)": 9.93, "r²SCAN-D4": 10.0, "B2GP-PLYP-D3(BJ)": 10.25}, {"member": "e⁻ + Mo(CO)3(NH3) → Mo(CO)3⁺ + NH3 + 2 e⁻ (L = NH3, ammine)", "note": "ωB97M-V is 0.46 eV from CCSD(T) for this value, so the main value is unsure.", "ωB97M-V": 8.96, "PBE0-D3(BJ)": 9.37, "r²SCAN-D4": 9.49, "B2GP-PLYP-D3(BJ)": 9.63, "CCSD(T)": 9.42}], "agreement": {"margin": 0.05, "all methods": {"on_each_member's_sign": {"agree": 10, "disagree": 0}, "on_each_pair's_order": {"agree": 40, "disagree": 3, "too_close_to_tell": 2}}, "PBE0-D3(BJ) against ωB97M-V": {"on_each_member's_sign": {"agree": 10, "disagree": 0}, "on_each_pair's_order": {"agree": 40, "disagree": 0, "too_close_to_tell": 5}, "mean_difference": 0.416, "mean_absolute_difference_as_percent_of_the_mean_size": 4.3, "mean_absolute_difference_in_changes_between_members_as_percent_of_their_mean_size": 16.4}, "r²SCAN-D4 against ωB97M-V": {"on_each_member's_sign": {"agree": 10, "disagree": 0}, "on_each_pair's_order": {"agree": 40, "disagree": 0, "too_close_to_tell": 5}, "mean_difference": 0.528, "mean_absolute_difference_as_percent_of_the_mean_size": 5.5, "mean_absolute_difference_in_changes_between_members_as_percent_of_their_mean_size": 18.7}, "B2GP-PLYP-D3(BJ) against ωB97M-V": {"on_each_member's_sign": {"agree": 10, "disagree": 0}, "on_each_pair's_order": {"agree": 40, "disagree": 0, "too_close_to_tell": 5}, "mean_difference": 0.735, "mean_absolute_difference_as_percent_of_the_mean_size": 7.7, "mean_absolute_difference_in_changes_between_members_as_percent_of_their_mean_size": 10.6}, "CCSD(T) against ωB97M-V": {"on_each_member's_sign": {"agree": 3, "disagree": 0}, "on_each_pair's_order": {"agree": 0, "disagree": 0, "too_close_to_tell": 3}, "mean_difference": 0.427, "mean_absolute_difference_as_percent_of_the_mean_size": 4.8, "mean_absolute_difference_in_changes_between_members_as_percent_of_their_mean_size": null}}}, {"quantity": "the threshold at 0 K of dissociative attachment, with the electron on what remains, in eV", "methods_and_checks": ["A threshold is the least energy that an electron has to bring for the parts at rest, with no barrier or resonance calculated, and a negative one means that the step gives out energy. Single points in PySCF, in a triple-zeta basis with diffuse functions (quadruple zeta for CCSD(T)), on ωB97X-D3(BJ) structures, with a shared spin–orbit shift and, unless the value is vertical, zero-point energy. A member may never have been made. Each ion has the lowest form that any start reached. Other isomers weren't searched for, and may lie lower. Thresholds of attachment aren't checked against measurements."], "members": [{"member": "e⁻ + Mo(C6H6)(CO)3 → Mo(CO)3⁻ + C6H6 (L = C6H6, benzene)", "ωB97M-V": 1.57, "PBE0-D3(BJ)": 1.28, "r²SCAN-D4": 1.14, "B2GP-PLYP-D3(BJ)": 1.53}, {"member": "e⁻ + Mo(PhEt)(CO)3 → Mo(CO)3⁻ + PhEt (L = PhEt, ethylbenzene)", "ωB97M-V": 1.72, "PBE0-D3(BJ)": 1.41, "r²SCAN-D4": 1.27, "B2GP-PLYP-D3(BJ)": 1.7}, {"member": "e⁻ + Mo(cod)(CO)3 → Mo(CO)3⁻ + cod (L = cod, 1,5-cyclooctadiene)", "ωB97M-V": 1.23, "PBE0-D3(BJ)": 1.08, "r²SCAN-D4": 1.04, "B2GP-PLYP-D3(BJ)": 1.24}, {"member": "e⁻ + Mo(C4H6)(CO)3 → Mo(CO)3⁻ + 1,3-C4H6 (L = C4H6, butadiene)", "ωB97M-V": 1.26, "PBE0-D3(BJ)": 1.05, "r²SCAN-D4": 0.98, "B2GP-PLYP-D3(BJ)": 1.12}, {"member": "e⁻ + Mo(C2H4)(CO)3 → Mo(CO)3⁻ + C2H4 (L = C2H4, ethylene)", "ωB97M-V": 0.17, "PBE0-D3(BJ)": 0.06, "r²SCAN-D4": -0.01, "B2GP-PLYP-D3(BJ)": 0.01, "CCSD(T)": -0.1}, {"member": "e⁻ + Mo(CO)3(CNMe) → Mo(CO)3⁻ + CNMe (L = CNMe, methyl isocyanide)", "ωB97M-V": 0.58, "PBE0-D3(BJ)": 0.58, "r²SCAN-D4": 0.54, "B2GP-PLYP-D3(BJ)": 0.55}, {"member": "e⁻ + Mo(CO)3(PF3) → Mo(CO)3⁻ + PF3 (L = PF3, trifluorophosphine)", "ωB97M-V": 0.33, "PBE0-D3(BJ)": 0.22, "r²SCAN-D4": 0.12, "B2GP-PLYP-D3(BJ)": 0.22}, {"member": "e⁻ + Mo(CO)3(PH3) → Mo(CO)3⁻ + PH3 (L = PH3, phosphine)", "ωB97M-V": 0.14, "PBE0-D3(BJ)": 0.06, "r²SCAN-D4": -0.07, "B2GP-PLYP-D3(BJ)": 0.1, "CCSD(T)": -0.08}, {"member": "e⁻ + Mo(CO)3(PMe3) → Mo(CO)3⁻ + PMe3 (L = PMe3, trimethylphosphine)", "ωB97M-V": 0.63, "PBE0-D3(BJ)": 0.58, "r²SCAN-D4": 0.44, "B2GP-PLYP-D3(BJ)": 0.67}, {"member": "e⁻ + Mo(CO)3(NH3) → Mo(CO)3⁻ + NH3 (L = NH3, ammine)", "ωB97M-V": 0.17, "PBE0-D3(BJ)": 0.01, "r²SCAN-D4": -0.07, "B2GP-PLYP-D3(BJ)": 0.04, "CCSD(T)": -0.03}], "agreement": {"margin": 0.05, "all methods": {"on_each_member's_sign": {"agree": 7, "disagree": 3}, "on_each_pair's_order": {"agree": 40, "disagree": 3, "too_close_to_tell": 2}}, "PBE0-D3(BJ) against ωB97M-V": {"on_each_member's_sign": {"agree": 9, "disagree": 0, "too_close_to_tell": 1}, "on_each_pair's_order": {"agree": 40, "disagree": 0, "too_close_to_tell": 5}, "mean_difference": -0.147, "mean_absolute_difference_as_percent_of_the_mean_size": 18.8, "mean_absolute_difference_in_changes_between_members_as_percent_of_their_mean_size": 16.5}, "r²SCAN-D4 against ωB97M-V": {"on_each_member's_sign": {"agree": 7, "disagree": 2, "too_close_to_tell": 1}, "on_each_pair's_order": {"agree": 40, "disagree": 0, "too_close_to_tell": 5}, "mean_difference": -0.242, "mean_absolute_difference_as_percent_of_the_mean_size": 31.0, "mean_absolute_difference_in_changes_between_members_as_percent_of_their_mean_size": 18.7}, "B2GP-PLYP-D3(BJ) against ωB97M-V": {"on_each_member's_sign": {"agree": 8, "disagree": 0, "too_close_to_tell": 2}, "on_each_pair's_order": {"agree": 40, "disagree": 0, "too_close_to_tell": 5}, "mean_difference": -0.062, "mean_absolute_difference_as_percent_of_the_mean_size": 9.2, "mean_absolute_difference_in_changes_between_members_as_percent_of_their_mean_size": 11.3}, "CCSD(T) against ωB97M-V": {"on_each_member's_sign": {"agree": 0, "disagree": 2, "too_close_to_tell": 1}, "on_each_pair's_order": {"agree": 0, "disagree": 0, "too_close_to_tell": 3}, "mean_difference": -0.23, "mean_absolute_difference_as_percent_of_the_mean_size": 143.8, "mean_absolute_difference_in_changes_between_members_as_percent_of_their_mean_size": null}}}, {"quantity": "the threshold at 0 K of dissociative attachment, with the electron on what is lost, in eV", "methods_and_checks": ["A threshold is the least energy that an electron has to bring for the parts at rest, with no barrier or resonance calculated, and a negative one means that the step gives out energy. Single points in PySCF, in a triple-zeta basis with diffuse functions (quadruple zeta for CCSD(T)), on ωB97X-D3(BJ) structures, with a shared spin–orbit shift and, unless the value is vertical, zero-point energy. A member may never have been made. Each ion has the lowest form that any start reached. Other isomers weren't searched for, and may lie lower. Thresholds of attachment aren't checked against measurements."], "members": [{"member": "e⁻ + Mo(CO)3(CNMe) → Mo(CO)3 + CNMe⁻ (as loosely held pieces) (L = CNMe, methyl isocyanide)", "note": "CNMe⁻ has 1 stretched or broken N–C bond (3.40 Å). Without the long bond, its pieces are CN (Hirshfeld charge -0.92) and CH3 (Hirshfeld charge -0.08). So this value isn't comparable with an intact ion's.", "ωB97M-V": 1.89, "PBE0-D3(BJ)": 2.18, "r²SCAN-D4": 1.99, "B2GP-PLYP-D3(BJ)": 2.06}, {"member": "e⁻ + Mo(CO)3(PF3) → Mo(CO)3 + PF3⁻ (L = PF3, trifluorophosphine)", "ωB97M-V": 1.77, "PBE0-D3(BJ)": 1.7, "r²SCAN-D4": 1.65, "B2GP-PLYP-D3(BJ)": 1.9}], "agreement": {"margin": 0.05, "all methods": {"on_each_member's_sign": {"agree": 2, "disagree": 0}, "on_each_pair's_order": {"agree": 1, "disagree": 0}}, "PBE0-D3(BJ) against ωB97M-V": {"on_each_member's_sign": {"agree": 2, "disagree": 0}, "on_each_pair's_order": {"agree": 1, "disagree": 0}, "mean_difference": 0.11, "mean_absolute_difference_as_percent_of_the_mean_size": 9.8, "mean_absolute_difference_in_changes_between_members_as_percent_of_their_mean_size": 300.0}, "r²SCAN-D4 against ωB97M-V": {"on_each_member's_sign": {"agree": 2, "disagree": 0}, "on_each_pair's_order": {"agree": 1, "disagree": 0}, "mean_difference": -0.01, "mean_absolute_difference_as_percent_of_the_mean_size": 6.0, "mean_absolute_difference_in_changes_between_members_as_percent_of_their_mean_size": 183.3}, "B2GP-PLYP-D3(BJ) against ωB97M-V": {"on_each_member's_sign": {"agree": 2, "disagree": 0}, "on_each_pair's_order": {"agree": 1, "disagree": 0}, "mean_difference": 0.15, "mean_absolute_difference_as_percent_of_the_mean_size": 8.2, "mean_absolute_difference_in_changes_between_members_as_percent_of_their_mean_size": 33.3}}}]}